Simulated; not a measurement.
{"formula": "Ba2CaV2O8", "space_group": "R-3m", "property": "relaxed structure and formation energy", "method": {"name": "r²SCAN", "program": "dft", "known_error": "On oxides and halides in our tests, it missed measured formation enthalpies by 0.07 eV per atom and volumes by 1% on average. Its competing phases and elements may have used any of our builds. Put on one zero, their energies agreed within 0.13 meV per atom in nine of ten, but about one magnetic run in fifty ended in another state."}, "notes": ["A learned potential took the relaxation's first steps, and DFT finished it. No distortion of lower symmetry was looked for, except any that an order of spins or orbitals brings, so the crystal may be unstable against one.", "The hull is built from a list of measured and predicted phases of these elements, in the same method. Most of those were relaxed by a learned potential and then loosely by DFT, which in a few left the potential's cell as it was.", "In our tests the cohesive energies of 22 transition metals missed by 0.4 eV per atom on average, and a compound carries its elements' errors in proportion.", "A label such as O1 counts that element's sites, in the structure's order.", "The formation energy is relative to bcc Ba, fcc Ca, bcc V and O₂ molecules.", "Our list of phases has no other structure of this formula, so none was compared.", "In our tests on thirteen oxides of pentavalent V, the gap in r²SCAN was from 13% narrower than the measured one to 30% wider, and more often wider."], "structure": {"cell": {"a": 5.711, "c": 20.779}, "sites": [["Ba", "6c", 0, 0, 0.2014], ["Ca", "3a", 0, 0, 0], ["V", "6c", 0, 0, 0.4006], ["O", "6c", 0, 0, 0.3203], ["O", "18h", 0.1685, 0.8315, 0.0939]], "relaxed_in": "r²SCAN", "before_relaxation": {"source": "a calculated one from the Open Quantum Materials Database", "space_group": "R-3m", "cell": {"a": 5.681, "c": 20.801}, "sites": [["Ba", "6c", 0, 0, 0.2013], ["Ca", "3a", 0, 0, 0], ["V", "6c", 0, 0, 0.4013], ["O", "6c", 0, 0, 0.3202], ["O", "18h", 0.1656, 0.8344, 0.0945]]}}, "values": {"formation_energy_eV_per_atom": -3.077, "energy_above_hull_meV_per_atom": 54, "cohesive_energy_eV_per_atom": 6.02, "band_gap_eV": 4.2, "gap_is_direct": false, "least_direct_gap_eV": 4.33, "density_g_per_cm3": 4.62, "volume_Å3_per_atom": 15.05, "magnetic_order": "none", "dimensions_of_bonding": 3, "is_polar": false, "nearest_neighbours_Å": {"V–O": 1.67, "Ba–O": 2.47, "Ca–O": 2.57}, "neighbours": {"Ba": "10 O (1 at 2.47, 3 at 2.79 and 6 at 2.96 Å)", "Ca": "12 O (6 at 2.57 and 6 at 3.31 Å) [distorted CaO₁₂ icosahedron]", "V": "4 O (1 at 1.67 and 3 at 1.72 Å) [VO₄ tetrahedron]", "O1": "1 V at 1.67 Å, 1 Ba at 2.47 Å and 3 Ca at 3.31 Å", "O2": "1 V at 1.72 Å, 1 Ca at 2.57 Å and 3 Ba (1 at 2.79 and 2 at 2.96 Å)"}, "shortest_distances_of_other_pairs_Å": {"Ba–V": 3.56, "Ca–V": 3.58, "Ba–Ba": 3.6}, "lowest_mixture_of_other_formulas": [{"formula": "Ba3V2O8", "space_group": "R-3m", "share_of_atoms": 0.5, "formation_energy_eV_per_atom": -3.145, "structure_is_from": "the Materials Project"}, {"formula": "BaCa2V2O8", "space_group": "R-3", "share_of_atoms": 0.5, "formation_energy_eV_per_atom": -3.118, "structure_is_from": "OQMD"}], "energy_above_that_mixture_meV_per_atom": 54}, "notes_on_the_results": {"notes": ["Through its 10 O, Ba shares faces with 3 Ba and 4 Ca, edges with 3 V, and corners with 6 Ba and 4 V. Through its 12 O, Ca shares faces with 8 Ba, and edges with 6 Ca and 6 V. Through its 4 O, V shares edges with 3 Ba and 3 Ca, and corners with 4 Ba.", "No moments survive from a start with parallel spins.", "The band gap is indirect, from the zone-boundary point k = (0, 0, 1.5) to the zone-boundary point k = (0.5, 0, 0.5). The least direct gap lies at a point near k = (0.37, 0, 0.99). Here k is in the reciprocal axes of the conventional cell."]}, "run_times": {"relaxation_and_ground_state": ["The learned potential PET-OMat, first guess at the structure, which DFT may not use (13 atoms): 8 s on 4 vCPUs (Intel Xeon).", "r²SCAN single point, 2 runs (13 atoms): 10 s (4×4×4 k-mesh, spin-polarised) and 10 s (196 k-points) on 4 vCPUs (AMD EPYC).", "r²SCAN relaxation (13 atoms, 4×4×4 k-mesh, 7 steps): 13 s on 4 vCPUs (AMD EPYC).", "r²SCAN single point with band energies, 3 runs (13 atoms, 4×4×4 k-mesh): from 8 s (bands at 11 k-points) to 13 s (bands at 51 k-points) on 4 vCPUs (AMD EPYC), summing to 32 s.", "Together these used 4.9 vCPU-minutes."]}}